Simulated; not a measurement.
{"formula": "AgAl8", "space_group": "I4/mmm", "property": "optical response and colour of a metal", "method": {"name": "r²SCAN", "program": "dft", "known_error": "In our tests on 21 metals, its reflectance near 633 nm missed the measured one by 4 percentage points in the median, but by 19 to 28 in copper, TiN and AuAl₂, and in an earlier test by 38 in VN."}, "notes": ["The spectrum is that of independent particles, without local fields or spin–orbit coupling. The free electrons' damping isn't calculated, but taken as 0.1 eV. The transitions between bands are smeared by 0.1 eV, and their lifetimes, which would smooth peaks and dips, are left out.", "A reflectance is a flat surface's at normal incidence, and the colour is that of its mirror reflection in daylight. They and ε are means over polarisations. The film is free-standing and has that mean ε, and the sunlight is AM1.5G. The sphere is far smaller than the wavelength, and a value for a range is a mean over photon energy. The dip is the lowest clear local minimum from 390 to 750 nm, and its place is only rough.", "The lowest plasmon is taken as the first energy at which ε₁ rises through zero with an ε₂ under 2, or under 5 if that zero is sharp. The strongest peak of energy loss can lie far higher. Over 8 eV ε₁ often grazes zero, so the plasmon can be many eV wide, and another zero could have counted. Its energy hasn't been tested against measurement."], "structure": {"cell": {"a": 8.53, "c": 3.989}, "sites": [["Ag", "2a", 0, 0, 0], ["Al", "8h", 0.3331, 0.3331, 0], ["Al", "8i", 0.3335, 0, 0]], "relaxed_in": "r²SCAN", "starting_structure": "a calculated one from the Alexandria database"}, "values": {"unscreened_plasma_energy_of_free_electrons_eV": 9.02, "least_unscreened_plasma_energy_over_polarisations_eV": 8.65, "polarisation_of_plasmon_and_onset": "along c", "lowest_plasmon_eV": 15.75, "interband_onset_eV": null, "reflectance_percent": {"450 nm": 86, "550 nm": 84, "633 nm": 83, "650 nm": 83}, "permittivity_at_633_nm": {"ε1": -39, "ε2": 30}, "dip_in_reflectance": {"wavelength_nm": 690, "reflectance_percent": 83}, "interband_ε2": {"0.5 eV": 217, "0.75 eV": 144, "1 eV": 61, "1.25 eV": 33, "1.5 eV": 26, "2 eV": 28, "3 eV": 9.5, "5 eV": 1.9}, "plasmonic_quality_−ε1/ε2_at_633_nm": 1.3, "colour_CIELAB": {"L*": 94, "a*": 0, "b*": -1, "C*": 1}, "sunlight_absorbed_by_an_opaque_piece_percent": 12, "daylight_through_a_10_nm_film_percent": 9, "width_of_hyperbolic_range_eV": 0.0, "absorption_of_a_small_sphere_in_water_um2_per_um3": {"400 to 700 nm": 4.2, "700 to 1350 nm": 1.1}, "mean_interband_ε2_from_800_to_2500_nm": 89}, "ground_state": {"method": "r²SCAN", "program": "dft", "energy_above_hull_meV_per_atom": 35, "magnetic_order": "none"}, "notes_on_the_results": {"notes": ["The free electrons' plasma energy is 9.02 eV (8.7 across c and 9.7 along c). The plasmon is given for light polarised along c, where the crystal conducts best. With the transitions between bands, the lowest plasmon lies at 15.75 eV, where that polarisation's ε₁ rises through zero and ε₂, with the free electrons' part, is 0.19.", "For light polarised along c, the ε₂ of the transitions between bands is already over 1 at 0.3 eV, the lowest energy that is looked at, so no onset is given. A clear window, in which it stays under 1 just above the plasmon, is looked for only where the plasmon lies under 5 eV.", "At 633 nm, depending on the polarisation, it reflects 82% across c and 85% along c, a contrast of 2 points by the unrounded values.", "The absorption of a small sphere of it in water has no strong, clear peak between 0.5 and 5 eV, but rises to 40 μm² per μm³ by 5 eV. The sphere's plasmon needs ε₁ near −3.5 and a small ε₂."]}, "run_times": {"this_property": ["r²SCAN single point with independent-particle optics (9 atoms, 375 k-points, 67 bands, k·p interpolation between the k-points): 52 s on 4 vCPUs (AMD EPYC)."]}}